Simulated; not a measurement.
{"formula": "NpSe2Br2", "space_group": "C2/m", "property": "electric field gradients and quadrupole couplings", "method": {"name": "r²SCAN+rVV10", "program": "dft", "known_error": "In our tests on 74 crystals, none a known magnet or with a U, 83 quadrupole couplings lay typically 10% from the measured ones, but small ones can be far off, and in four salts with nearly degenerate d orbitals Fe's Mössbauer splittings were mostly 1.6 to 3 times too large."}, "notes": ["The gradients are for atoms at rest. Vzz is the tensor's principal value of largest size. A coupling is the size of eQVzz/h, for the isotope's tabulated quadrupole moment Q (Stone, IAEA, INDC(NDS)-0833, 2021). A site's number counts its element's sites in the structure's order.", "Spin–orbit coupling is left out, which can move the gradients at and beside Np. In our tests it moved some heavy elements' by next to nothing, and Bi's in Bi₂Se₃ by over half.", "The remaining notes are on the crystal's structure and ground state.", "A partly filled 5f shell has several states in r²SCAN, and a calculation can end in one that is up to 0.1 eV per atom above the lowest, with another gap and another ranking of the magnetic orders.", "The ground state's moments on neptunium are the spins alone, without the orbital moments that spin–orbit coupling brings. The real moments on neptunium, and their order, may be quite different, or they may vanish.", "r²SCAN puts the filled 5f levels of neptunium too high and the empty ones too low, so the real gap may be much wider than r²SCAN's, as it was by 1.5 to 2 eV in our tests of three dioxides.", "r²SCAN+rVV10 can choose the wrong magnetic order, or give one to a crystal that really has none."], "caution": "The crystal's structure or ground state is in some doubt; see the notes after the results.", "structure": {"cell": {"a": 7.013, "b": 13.457, "c": 7.066, "beta": 112.85}, "sites": [["Np", "4g", 0, 0.1462, 0], ["Se", "4i", 0.1321, 0, 0.332], ["Se", "4i", 0.3347, 0, 0.1395], ["Br", "8j", 0.2676, 0.2977, 0.2492]], "relaxed_in": "r²SCAN+rVV10", "starting_structure": "a calculated one from the Alexandria database"}, "values": {"sites": {"Np": {"Vzz_1e21_V_per_m2": null}, "Se1": {"Vzz_1e21_V_per_m2": 47.3, "asymmetry": 0.27}, "Se2": {"Vzz_1e21_V_per_m2": 47.4, "asymmetry": 0.25}, "Br": {"Vzz_1e21_V_per_m2": -9.86, "asymmetry": 0.78, "isotope": "79Br", "quadrupole_coupling_size_MHz": 73.6, "highest_NQR_line_MHz": 40.3}}}, "ground_state": {"method": "r²SCAN+rVV10", "program": "dft", "energy_above_hull_meV_per_atom": 49, "magnetic_order": "antiferromagnetic"}, "notes_on_the_results": {"notes": ["In 10²¹ V/m², Vzz comes out as +9.33 (asymmetry 0.64) at Np. That isn't given as a value, since the f shell may be partly filled, and this calculation can't be relied on for which of its orbitals are filled.", "By Löwdin's projections, Br's p orbital along the axis of Vzz holds 1.84 electrons, and the two across it 1.72 each on average. These counts move charge from anions to cations, so they compare only between sites with like neighbours, and to about 0.03 electron. In our tests an imbalance of under 0.2 electron followed the gradient poorly.", "The gradients are those of the magnetic state, whose order, uneven filling of the orbitals or slight distortion can give a site a gradient or an asymmetry that the structure's symmetry forbids. Where it makes a site's atoms differ, the largest is given. Vzz runs from −9.86 to −9.34 at Br. An NQR line leaves out the hyperfine field of that order, which would split it.", "The remaining notes are on the crystal's structure and ground state.", "The crystal's relaxation moved far from the starting structure.", "In its magnetic order, a distortion shifts atoms by up to 0.04 Å, which is averaged out in the structure that is given."]}, "run_times": {"this_property": ["r²SCAN+rVV10 single point with electric field gradients (20 atoms, 84 k-points, spin-polarised): 9.8 min on 16 vCPUs (Intel Xeon).", "r²SCAN+rVV10 single point (20 atoms, 84 k-points, spin-polarised): 10 min on 16 vCPUs (Intel Xeon).", "Together these used 5.3 vCPU-hours."]}}